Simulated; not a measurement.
{"formula": "CuCdRhF6", "space_group": "P4_2nm", "property": "relaxed structure and formation energy", "method": {"name": "r²SCAN", "program": "dft", "known_error": "On oxides and halides in our tests, it missed measured formation enthalpies by 0.07 eV per atom and volumes by 1% on average. Its competing phases and elements may have used any of our builds. Put on one zero, their energies agreed within 0.13 meV per atom in nine of ten, but about one magnetic run in fifty ended in another state."}, "notes": ["A learned potential took the relaxation's first steps, and DFT finished it. No distortion of lower symmetry was looked for, except any that an order of spins or orbitals brings, so the crystal may be unstable against one.", "The hull is built from a list of measured and predicted phases of these elements, in the same method. Most of those were relaxed by a learned potential and then loosely by DFT, which in a few left the potential's cell as it was.", "In our tests the cohesive energies of 22 transition metals missed by 0.4 eV per atom on average, and a compound carries its elements' errors in proportion.", "A label such as F1 counts that element's sites, in the structure's order.", "The formation energy is relative to fcc Cu, hcp Cd, fcc Rh and F₂ molecules.", "Our list of phases has no other structure of this formula, so none was compared.", "r²SCAN puts Cu's and Ag's filled d levels too high, so such a compound's gap is typically 1 to 2 eV too narrow, and can close."], "caution": "Some of these results are doubtful; see the notes after them.", "structure": {"cell": {"a": 4.885, "c": 9.962}, "sites": [["Cu", "2a", 0, 0, 0], ["Cd", "2a", 0, 0, 0.3293], ["Rh", "2a", 0, 0, 0.6622], ["F", "4c", 0.1819, 0.1819, 0.8219], ["F", "4c", 0.1963, 0.1963, 0.5112], ["F", "4c", 0.2077, 0.2077, 0.1565]], "relaxed_in": "r²SCAN", "before_relaxation": {"source": "a calculated one from the Alexandria database", "space_group": "P4_2nm", "cell": {"a": 4.966, "c": 10.103}, "sites": [["Cu", "2a", 0, 0, 0], ["Cd", "2a", 0, 0, 0.3285], ["Rh", "2a", 0, 0, 0.6618], ["F", "4c", 0.1808, 0.1808, 0.8228], ["F", "4c", 0.1963, 0.1963, 0.5104], ["F", "4c", 0.2069, 0.2069, 0.1548]]}}, "values": {"formation_energy_eV_per_atom": -1.881, "energy_above_hull_meV_per_atom": 106, "cohesive_energy_eV_per_atom": 3.62, "band_gap_eV": 0.63, "gap_is_direct": false, "least_direct_gap_eV": 0.7, "density_g_per_cm3": 5.49, "volume_Å3_per_atom": 13.21, "magnetic_order": "none", "dimensions_of_bonding": 3, "is_polar": true, "nearest_neighbours_Å": {"Rh–F": 2.02, "Cu–F": 2.1, "Cd–F": 2.2}, "neighbours": {"Cu": "6 F (2 at 2.10, 2 at 2.12 and 2 at 2.17 Å) [CuF₆ octahedron, angles 71 to 102°]", "Cd": "6 F (2 at 2.20, 2 at 2.24 and 2 at 2.26 Å) [CdF₆ octahedron, angles 74 to 103°]", "Rh": "6 F (4 at 2.02 and 2 at 2.03 Å) [RhF₆ octahedron, angles 77 to 100°]", "F1": "1 Rh at 2.03 Å, 1 Cu at 2.17 Å and 1 Cd at 2.20 Å", "F2": "1 Rh at 2.02 Å, 1 Cu at 2.10 Å and 1 Cd at 2.26 Å", "F3": "1 Rh at 2.02 Å, 1 Cu at 2.12 Å and 1 Cd at 2.24 Å"}, "shortest_distances_of_other_pairs_Å": {"Cu–Cd": 3.28, "Cd–Rh": 3.32, "Cu–Rh": 3.37}, "lowest_mixture_of_other_formulas": [{"formula": "CuCdF4", "space_group": "I4/mcm", "share_of_atoms": 0.667, "formation_energy_eV_per_atom": -2.175, "structure_is_from": "the Materials Project"}, {"formula": "RhF3", "space_group": "R-3c", "share_of_atoms": 0.296, "formation_energy_eV_per_atom": -1.811, "structure_is_from": "the Materials Project"}, {"formula": "Rh", "share_of_atoms": 0.037}], "energy_above_that_mixture_meV_per_atom": 106}, "notes_on_the_results": {"notes": ["With a gap as narrow as this crystal's, r²SCAN can put the wrong valley lowest, as it does in Ge.", "Through its 6 F, Cu shares edges with 1 Cd and 1 Rh, and corners with 4 Cd and 4 Rh. Through its 6 F, Cd shares edges with 1 Cu and 1 Rh, and corners with 4 Cu and 4 Rh. Through its 6 F, Rh shares edges with 1 Cu and 1 Cd, and corners with 4 Cu and 4 Cd.", "No moments survive from a start with parallel spins.", "The band gap is indirect, from a point near k = (0.3, 0, 0) to A. The least direct gap lies at A. Here k is in the reciprocal axes of the conventional cell."]}, "run_times": {"relaxation_and_ground_state": ["The learned potential PET-MAD, first guess at the structure, which DFT may not use (18 atoms): 17 s on 4 vCPUs (AMD EPYC).", "r²SCAN single point, 3 runs (18 atoms): from 13 s (75 k-points, spin-polarised) to 16 s (256 k-points) on 4 vCPUs (AMD EPYC), summing to 43 s.", "r²SCAN relaxation (18 atoms, 72 k-points, 5 steps): 13 s on 4 vCPUs (AMD EPYC).", "r²SCAN single point with band energies (18 atoms, 100 k-points, bands at 80 k-points): 8 s on 16 vCPUs (AMD EPYC).", "r²SCAN single point with band energies (18 atoms, 100 k-points, bands at 38 k-points): 17 s on 4 vCPUs (AMD EPYC).", "Together these used 8.1 vCPU-minutes."]}}